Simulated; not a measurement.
{"formula": "BaPb2HgF8", "space_group": "Pmmm", "property": "Bader charges", "method": {"name": "r²SCAN, with Bader's analysis of the density", "program": "our DFT code", "known_error": "In our tests on over 100 crystals, our DFT code's and VASP's mean charges of an element differed by 0.01 e in the median, and by about 0.3 e at most, in perchlorates, where our DFT code's match a calculation with all the electrons."}, "notes": ["Sites are numbered by element in the order of the structure's list, and are given only where an element's atoms differ by 0.05 e or more.", "A Bader charge is not an oxidation state: in a salt it's usually smaller, and in an alloy it also counts how the atoms share the space.", "Our own script averages the atoms' charges, and gives any maximum of the density on a bond between two like atoms of a non-metal or metalloid to those atoms.", "The values leave out spin–orbit coupling.", "The remaining notes are on the crystal's structure and ground state.", "Without spin–orbit coupling, the gap in r²SCAN of a halide of Tl or Pb is typically about 10% too narrow."], "values": {"mean_charges_e": {"Ba": 1.72, "Pb": 1.62, "Hg": 1.36, "F": -0.79}, "charges_of_unlike_sites_e": {"F1": -0.84, "F2": -0.76, "F3": -0.78}, "mean_basin_volumes_Å3": {"Ba": 23.6, "Pb": 21.0, "Hg": 18.1, "F": 14.8}}, "structure": {"cell": {"a": 4.212, "b": 5.879, "c": 8.276}, "sites": [["Ba", "1a", 0, 0, 0], ["Pb", "2t", 0.5, 0.5, 0.2644], ["Hg", "1c", 0, 0, 0.5], ["F", "2o", 0.5, 0.262, 0], ["F", "2p", 0.5, 0.2368, 0.5], ["F", "4u", 0, 0.2479, 0.2727]], "relaxed_in": "r²SCAN", "starting_structure": "a calculated one from the Alexandria database"}, "ground_state": {"method": "r²SCAN", "program": "our DFT code", "energy_above_hull_meV_per_atom": 12, "magnetic_order": "none"}, "run_times": {"this_property": ["Our DFT code, r²SCAN single point with Bader charges (12 atoms, 200 k-points): 28 s on 4 vCPUs (Intel Xeon)."]}}